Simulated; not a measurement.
{"formula": "Sr3Ca", "space_group": "Pmmm", "property": "Bader charges", "method": {"name": "r²SCAN, with Bader's analysis of the density", "program": "our DFT code", "known_error": "In our tests on over 100 crystals, our DFT code's and VASP's mean charges of an element differed by 0.01 e in the median, and by about 0.3 e at most, in perchlorates, where our DFT code's match a calculation with all the electrons."}, "notes": ["Sites are numbered by element in the order of the structure's list, and are given only where an element's atoms differ by 0.05 e or more.", "A Bader charge is not an oxidation state: in a salt it's usually smaller, and in an alloy it also counts how the atoms share the space.", "Our own script averages the atoms' charges, and gives any maximum of the density on a bond between two like atoms of a non-metal or metalloid to those atoms.", "Electrons between the atoms, as in an electride, count as an atom's unless the density has a maximum there."], "caution": "The crystal's structure or ground state is in some doubt; see the notes after the results.", "values": {"mean_charges_e": {"Sr": 0.37, "Ca": -1.12}, "charges_of_unlike_sites_e": {"Sr1": 0.13, "Sr2": 0.49}, "mean_basin_volumes_Å3": {"Sr": 46.2, "Ca": 73.4}}, "structure": {"cell": {"a": 4.243, "b": 5.873, "c": 8.51}, "sites": [["Sr", "1a", 0, 0, 0], ["Sr", "2t", 0.5, 0.5, 0.2588], ["Ca", "1c", 0, 0, 0.5]], "relaxed_in": "r²SCAN", "starting_structure": "a calculated one from the Alexandria database"}, "ground_state": {"method": "r²SCAN", "program": "our DFT code", "energy_above_hull_meV_per_atom": 24, "magnetic_order": "none", "kind_of_order_is_decided_in_this_method": false}, "notes_on_the_results": {"notes": ["The remaining notes are on the crystal's structure and ground state.", "A rougher run with a net moment of 1 μB held in the primitive cell lay 11.6 meV per atom lower, so a state with moments probably lies lower."]}, "run_times": {"this_property": ["Our DFT code, r²SCAN single point with Bader charges (4 atoms, 1,000 k-points): 28 s on 4 vCPUs (AMD EPYC)."]}}